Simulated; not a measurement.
{"formula": "BaTi5O11", "space_group": "P2_1/c", "property": "the electronic and static permittivities, Born charges and optical vibrations at Γ", "method": {"name": "the dielectric response, starting from the crystal as relaxed in r²SCANh", "program": "our DFT code", "run_in": "r²SCANh", "by_quantity": ["birefringence: r²SCANh, of the electrons alone, at long wavelengths; in size", "refractive index: r²SCANh, of the electrons alone, at long wavelengths"], "in_general": "Perturbation theory gives the electronic permittivity and, except in most magnets, the Born charges. Where it can't take the ground state's functional, another stands in. Harmonic vibrations give the ions' part. Against measurements, r²SCAN's electronic permittivity was typically 5% off (HSE06's 2%), at worst 31% high or 66% low, and the top frequency 3%. Across 120 crystals, r²SCAN's static permittivity was typically 4% off below 20, and 21% above. Our DFT code gives the electrons' response and force constants. A repeat uses VASP. Our own scripts take slopes where runs give only forces or Berry phases, impose symmetry and sum rules, find the modes, and apply Gonze and Lee's formulas.", "caveats": ["Our DFT code calculated the response to a field and the vibrations at Γ by perturbation theory in r²SCANh, for the relaxed crystal. The force constants come from a coarser k-mesh than usual, and are corrected by the change that r²SCAN shows between the two. The field's k-mesh was a little too coarse. So the response is corrected by two thirds of the change that r²SCAN shows from that mesh to a converged one, since HSE06's electronic permittivity changed by about that share in our tests.", "Those differ slightly, which adds to the error of any difference between the runs, and can by itself fail a check."]}, "values": {"electronic_permittivity": 5.07, "static_permittivity": 46.4, "refractive_index": 2.251, "birefringence": 0.067, "lowest_optical_vibration_at_Γ_in_cm⁻¹": 57, "highest_vibration_at_Γ_without_the_longitudinal_shift_in_cm⁻¹": 859, "highest_vibration_at_Γ_with_the_longitudinal_shift_in_cm⁻¹": 884}, "structure": {"cell": {"a": 7.524, "b": 14.052, "c": 9.917, "beta": 130.27}, "sites": [["Ba", "4e", 0.0345, 0.0821, 0.2349], ["Ti", "4e", 0.0246, 0.6612, 0.6561], ["Ti", "4e", 0.2392, 0.1757, 0.6895], ["Ti", "4e", 0.2955, 0.6612, 0.0514], ["Ti", "4e", 0.4761, 0.5095, 0.7312], ["Ti", "4e", 0.49, 0.1742, 0.0699], ["O", "4e", 0.02, 0.604, 0.8401], ["O", "4e", 0.013, 0.7475, 0.0066], ["O", "4e", 0.2113, 0.5718, 0.6712], ["O", "4e", 0.2342, 0.2393, 0.8708], ["O", "4e", 0.2473, 0.0871, 0.0252], ["O", "4e", 0.2673, 0.741, 0.875], ["O", "4e", 0.2812, 0.0834, 0.5841], ["O", "4e", 0.3, 0.5909, 0.2286], ["O", "4e", 0.4792, 0.241, 0.2425], ["O", "4e", 0.4981, 0.0982, 0.9114], ["O", "4e", 0.5059, 0.5744, 0.1067]], "relaxed_in": "r²SCANh", "starting_structure": "a measured one from the Crystallography Open Database"}, "notes_on_the_results": {"notes": ["Our DFT code calculated the response to a field and the vibrations at Γ by perturbation theory in r²SCANh, for the relaxed crystal. The force constants come from a coarser k-mesh than usual, and are corrected by the change that r²SCAN shows between the two. The field's k-mesh was a little too coarse. So the response is corrected by two thirds of the change that r²SCAN shows from that mesh to a converged one, since HSE06's electronic permittivity changed by about that share in our tests. Uncorrected, its mean is 5.04.", "Electronic permittivity ε∞, with the ions held: 5.07 along b, and from 4.92 to 5.22 in the plane of a and c, with a mean of 5.07. Well below the gap and above the vibrations, the mean gives a refractive index of 2.251, and the birefringence is 0.067.", "Born charges in e, as means over directions, with their range over an element's sites: Ba +2.96, Ti +5.20 to +5.99, O −3.02 to −2.56.", "Static permittivity, with the ions free and the cell held: 44.7 along b, and from 38.7 to 55.9 in the plane of a and c, with a mean of 46.4. Of the 41.4 that the ions add to the mean, 4.12 comes from the vibration at 168 cm⁻¹ (kinetic energy 51% O and 46% Ti) and 3.45 from that at 173 cm⁻¹ (56% Ti and 43% O). The lowest vibration that adds 0.1 or more is at 79 cm⁻¹ (79% Ba and 15% Ti), and adds 0.16. The polar vibrations' mean frequency, weighted by what each adds and taken over inverse squares, is 171 cm⁻¹.", "Optical vibrations at Γ, without the longitudinal shift, run from 57 to 859 cm⁻¹, and number 201. The lowest one's kinetic energy is 53% Ba, 34% Ti and 13% O, and the highest one's 79% O and 21% Ti. With the field that a long polar wave brings, the highest frequency in any direction is 884 cm⁻¹."]}, "run_times": {"this_calculation": ["Our DFT code, r²SCANh DFPT Γ-point phonons with their ground state (68 atoms, 6 k-points): 4.4 h on 32 vCPUs (AMD EPYC).", "Our DFT code, r²SCAN DFPT Γ-point phonons with their ground state, 2 runs (68 atoms): 3.6 min (6 k-points) and 6.4 min (12 k-points) on 16 vCPUs (AMD EPYC).", "Our DFT code, r²SCANh single point (68 atoms, 4 k-points): 32 s on 16 vCPUs (AMD EPYC).", "Our DFT code, r²SCANh DFPT permittivity and Born charges with their ground state (68 atoms, 4 k-points): 15 min on 32 vCPUs (AMD EPYC).", "Our DFT code, r²SCAN DFPT permittivity and Born charges with their ground state (68 atoms, 4 k-points): 6.2 min on 16 vCPUs (Intel Xeon).", "Our DFT code, r²SCAN DFPT permittivity and Born charges with their ground state (68 atoms, 12 k-points, further k-points of its own for the field's response): 2.6 min on 16 vCPUs (AMD EPYC).", "Together these used 154 vCPU-hours."]}}